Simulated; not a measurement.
{"property": "hyperfine couplings of a paramagnetic defect, as ESR and ENDOR would see them", "host": "silicon", "formula": "Si", "defect": "Pd on a site of Si", "symbol": "Pd_Si", "charge": 1, "spin_S": "1/2", "method": "Every coupling is calculated by DFT, and not measured, in the plane-wave PAW program VASP 6.6.1 (a patched build), with the tensors as in Szász, Hornos, Marsman and Gali (Phys. Rev. B 88, 075202). Each is under its method's name: the screened hybrid HSE06; DD-PBE0, an unscreened hybrid with a share of 1/ε∞ = 0.089 of exact exchange (with ε∞ from HSE06 in our DFT code); the meta-GGA r²SCAN; or the GGA PBEsol. With less exact exchange a trapped carrier tends to spread further. The cell has 216 sites, on r²SCAN's lattice from our DFT code, with the Γ point alone, a cutoff of 400 eV and the PAW files Pd_sv_GW and Si_GW. The starting structure and the spin came from an earlier search over sites, shapes and spins, in r²SCAN and HSE06 in our DFT code. That state was first relaxed more tightly in HSE06 in that program. HSE06 relaxed it at that spin, aiming at forces under 0.05 eV/Å. Each method was then made self-consistent at that one structure and spin, from HSE06's orbitals. To show the one k-point's error, which is probably smaller in the hybrids, PBEsol was also run on a 2×2×2 Monkhorst–Pack mesh. The contact term includes VASP's perturbative term for the core's polarisation at Pd, which VASP finds with a GGA's potential in every method. It leaves out the frozen core's polarisation at Si. No quadrupole coupling is given for Pd, as the field gradient there depends too much on the PAW file or on spin–orbit coupling. The calculation is scalar-relativistic, with no spin–orbit coupling, and so has no g shift and no orbital term. It has no vibrations either. Nuclear spins, moments and abundances are from EasySpin's table, after Stone (IAEA INDC(NDS)-0658 and 0650).", "lab_check": "For transition-metal guests' own nuclei, the method missed its check against 28 measured couplings: HSE06's median error in a coupling's size was 39%, with 8 within 30%. DD-PBE0's was 39%, r²SCAN's 51% and PBEsol's 48%. Even the 16 d³ and d⁵ ions of V to Fe, which have little orbital moment, were all too small in size in HSE06, by 30 to 57%. The 5 d⁷ and d⁸ ions of Co, Ni and Cu, whose orbital term is left out, were all too large, by 15 to 216%. For nuclei other than transition-metal guests' own, the method passed its check against 73 measured couplings of 45 centres: HSE06's median error in a coupling's size was 7%, with 65 within 30%. DD-PBE0's was 7%, r²SCAN's 10% and PBEsol's 19%. HSE06's median error in 16 measured quadrupole couplings' sizes was 8%, and 58 of 71 centres had the point group of their source's model. Signs weren't checked, and many of the measured values were read from abstracts or from others' tables. Another 8 measured centres have no finished calculation.", "known_error": "In tests in HSE06 on a few centres, the largest coupling of the atom with the most spin changed by up to 7% in a cell twice as large (5 centres, in SiC, AlN, Si₃N₄ and HfO₂), by up to 3% with a higher cutoff and finer grids (9 centres), and by under 1% when relaxed further (10). In the first two of those tests, weaker couplings changed by up to 11% and 6%. All of those were at the Γ point. For five more centres in smaller cells of InGaZnO₄, In₂O₃ and ZnO, three of them at a mean-value point, the higher cutoff and finer grids changed none by over 4%. In narrower gaps the spin reaches further, and the errors are larger: for Se⁺ in Si, in PBEsol, 512 sites on a mesh changed the nearest Si's coupling by about 20%, and a weaker one by over a factor of two. Each PAW file was tested on a few small radicals or free ions, against all-electron X2C in PySCF in the same functional, with the coupling's operator by our own code. Each isotope below has VASP's error in a for the worst test with s-like spin, and for the worst with pure p or d spin, whose a comes from polarisation alone, where there was such a test. Those errors are percentages of the all-electron HSE06 value, and a positive one lies on the side away from zero. With p or d spin, much of r²SCAN's and PBEsol's difference from HSE06 in a is this error in the core's treatment, so b and the atoms' spins compare the functionals more fairly. The field gradients weren't tested in that way. Quadrupole couplings of B, Zn, Ga, Ge and In may be somewhat off. Searching 61 defects again, with three times the random moves, found a lower state at 7 of their 183 stable charges (4%).", "definitions": "Couplings are for H = S·A·I, with the state's whole spin S, and include the sign of the isotope's magnetic moment. The isotropic part a is the contact term. The axial part b is half of the dipolar principal value of largest size, so an axial tensor has a + 2b along its axis and a − b across it. At g = 2, 28.0 MHz splits a line by 1 mT. Vzz is the electric field gradient's principal value of largest size, and η is |Vxx − Vyy|/|Vzz|. In the methods other than HSE06, b and Vzz are from the principal values whose axes lie nearest to HSE06's. An atom's spin is the net spin, in electrons, of all the space that is nearer to it than to any other atom, so a vacancy's is shared among its neighbours. The parts by angular momentum are those within its PAW sphere, which misses much of a diffuse orbital and can take in some of a neighbour's. Places are in Å from the defect's middle. They and the axes are in the Cartesian frame of the primitive cell below. A small v is a vacancy.", "notes": ["Its relaxation ended with a force of 0.07 eV/Å.", "In PBEsol on the mesh a level is partly filled, or a filled one lies above an empty one, so there the state isn't a gapped ground state at this spin.", "The energy changes little in HSE06 as the spin is shared otherwise among its atoms, so a real centre may share it otherwise, or show an average."], "structure_in_HSE06": {"in_words": "One Pd lies on a 4-fold site of Si, with 4 Si at 2.37 to 2.39 Å.", "atoms_as_element_x_y_z_spin": ["Pd 0.00 0.00 0.00 0.17", "Si -1.18 1.45 -1.46 0.19", "Si -1.18 -1.46 1.45 0.19", "Si 1.48 1.32 1.32 0.01", "Si 1.48 -1.33 -1.33 0.01"]}, "spin_on_all_atoms_by_element": {"HSE06": {"Pd": 0.17, "Si": 0.83}, "DD-PBE0": {"Pd": 0.16, "Si": 0.84}, "r²SCAN": {"Pd": 0.17, "Si": 0.83}, "PBEsol": {"Pd": 0.15, "Si": 0.85}, "PBEsol on the mesh": {"Pd": 0.16, "Si": 0.84}}, "isotopes": {"¹⁰⁵Pd": {"I": "5/2", "γ/2π_MHz/T": -1.959, "Q_barn": 0.66, "natural_abundance_percent": 22.33, "tests_on_radicals": {"with pure d spin": {"all_electron_a_in_HSE06_MHz": 134, "VASP's_error_percent": {"HSE06": 2, "r²SCAN": 11, "PBEsol": 0}}}}, "²⁹Si": {"I": "1/2", "γ/2π_MHz/T": -8.465, "natural_abundance_percent": 4.6832, "tests_on_radicals": {"with s-like spin": {"all_electron_a_in_HSE06_MHz": -416, "VASP's_error_percent": {"HSE06": 1, "r²SCAN": -5, "PBEsol": 2}}, "with pure p spin": {"all_electron_a_in_HSE06_MHz": -145, "VASP's_error_percent": {"HSE06": 3, "r²SCAN": -15, "PBEsol": 8}}, "VASP's_error_in_b_in_HSE06_percent": -1}}}, "about_the_shells": "No symmetry was imposed on the runs. The approximate point group has those of the crystal's operations that keep the nearby atoms within 0.07 Å (0.2 Å in a flexible network, if its bonds match), and the main spins and their couplings within 15%, in HSE06 or on a mesh if one was run. Spins and tensors are averaged over it, since the supercell and its k-point often have less symmetry than the defect. Where they split like nuclei by more than that, the group found is too low. A shell is the nuclei of one element that lie about as far from the defect's middle and whose principal values match within about 5% of the largest, by symmetry or by chance. Its values are their mean, and its place, neighbours and axis are those of one of them. Only the defect's own atoms, those with the most spin and the most strongly coupled are given, and none that lies nearly as close to the defect's image in the next cell. The values are for one frozen structure, whose spin can be gathered on fewer atoms than ESR finds. A real centre that hops or tunnels between like distortions shows their average, and one on another of the host's sites may differ.", "approximate_point_group": "C2v", "shells": [{"nucleus": "¹⁰⁵Pd", "count": 1, "role": "the defect's own", "place_Å": "0.00 0.00 0.00", "from_the_nearest_atom_with_the_most_spin_Å": 2.37, "neighbours": "4 Si at 2.37 to 2.39 Å", "spin_on_each_atom": {"HSE06": 0.17, "DD-PBE0": 0.162, "r²SCAN": 0.165, "PBEsol": 0.149, "PBEsol on the mesh": 0.157}, "spin_in_its_sphere_in_HSE06": {"s": -0.001, "p": 0.039, "d": 0.03}, "isotropic_a_MHz": {"HSE06": 3.54, "DD-PBE0": 5.3, "r²SCAN": 9.69, "PBEsol": 1.37, "PBEsol on the mesh": 1.58}, "core's_part_of_a_in_HSE06_MHz": 2.02, "axial_b_MHz": {"HSE06": -21.7, "DD-PBE0": -19.2, "r²SCAN": -19.8, "PBEsol": -16.7, "PBEsol on the mesh": -16.9}, "principal_values_in_HSE06_MHz": [-40.0, 32.5, 18.1], "axis_of_b_in_HSE06": "0.00 0.71 -0.71"}, {"nucleus": "²⁹Si", "count": 2, "role": "the one with the most spin in HSE06", "place_Å": "-1.18 1.45 -1.46", "neighbours": "3 Si at 2.32 to 2.37 Å and 1 Pd at 2.37 Å", "spin_on_each_atom": {"HSE06": 0.193, "DD-PBE0": 0.17, "r²SCAN": 0.177, "PBEsol": 0.145, "PBEsol on the mesh": 0.149}, "spin_in_its_sphere_in_HSE06": {"s": 0.009, "p": 0.073, "d": 0.001}, "isotropic_a_MHz": {"HSE06": -71.3, "DD-PBE0": -58.8, "r²SCAN": -70.8, "PBEsol": -51.2, "PBEsol on the mesh": -58.0}, "axial_b_MHz": {"HSE06": -24.2, "DD-PBE0": -21.3, "r²SCAN": -22.0, "PBEsol": -17.9, "PBEsol on the mesh": -18.0}, "principal_values_in_HSE06_MHz": [-120, -48.1, -46.1], "axis_of_b_in_HSE06": "-0.53 0.60 -0.60"}, {"nucleus": "²⁹Si", "count": 2, "place_Å": "-1.23 4.12 -4.13", "from_the_nearest_atom_with_the_most_spin_Å": 3.77, "neighbours": "4 Si at 2.35 Å", "spin_on_each_atom": {"HSE06": 0.032, "DD-PBE0": 0.032, "r²SCAN": 0.032, "PBEsol": 0.031, "PBEsol on the mesh": 0.031}, "spin_in_its_sphere_in_HSE06": {"s": 0.002, "p": 0.013, "d": 0.001}, "isotropic_a_MHz": {"HSE06": -16.5, "DD-PBE0": -15.6, "r²SCAN": -20.4, "PBEsol": -16.6, "PBEsol on the mesh": -20.1}, "axial_b_MHz": {"HSE06": -4.46, "DD-PBE0": -4.38, "r²SCAN": -4.47, "PBEsol": -4.21, "PBEsol on the mesh": -3.81}, "principal_values_in_HSE06_MHz": [-25.4, -12.4, -11.7], "axis_of_b_in_HSE06": "-0.47 0.63 -0.63"}, {"nucleus": "²⁹Si", "count": 2, "place_Å": "0.17 2.79 -2.80", "from_the_nearest_atom_with_the_most_spin_Å": 2.32, "neighbours": "4 Si at 2.32 to 2.35 Å", "spin_on_each_atom": {"HSE06": 0.036, "DD-PBE0": 0.036, "r²SCAN": 0.033, "PBEsol": 0.035, "PBEsol on the mesh": 0.036}, "spin_in_its_sphere_in_HSE06": {"s": 0.001, "p": 0.01, "d": 0.003}, "isotropic_a_MHz": {"HSE06": -8.12, "DD-PBE0": -8.04, "r²SCAN": -12.0, "PBEsol": -9.02, "PBEsol on the mesh": -12.4}, "axial_b_MHz": {"HSE06": -4.18, "DD-PBE0": -4.09, "r²SCAN": -3.97, "PBEsol": -3.84, "PBEsol on the mesh": -3.68}, "principal_values_in_HSE06_MHz": [-16.5, -4.59, -3.3], "axis_of_b_in_HSE06": "-0.32 -0.67 0.67"}, {"nucleus": "²⁹Si", "count": 4, "place_Å": "2.84 2.70 -0.03", "from_the_nearest_atom_with_the_most_spin_Å": 4.45, "neighbours": "4 Si at 2.35 to 2.38 Å", "spin_on_each_atom": {"HSE06": 0.016, "DD-PBE0": 0.017, "r²SCAN": 0.018, "PBEsol": 0.017, "PBEsol on the mesh": 0.017}, "spin_in_its_sphere_in_HSE06": {"s": 0.001, "p": 0.007}, "isotropic_a_MHz": {"HSE06": -10.7, "DD-PBE0": -10.1, "r²SCAN": -12.8, "PBEsol": -10.2, "PBEsol on the mesh": -12.7}, "axial_b_MHz": {"HSE06": -2.42, "DD-PBE0": -2.45, "r²SCAN": -2.55, "PBEsol": -2.42, "PBEsol on the mesh": -2.33}, "principal_values_in_HSE06_MHz": [-15.5, -8.32, -8.18], "axis_of_b_in_HSE06": "-0.51 -0.58 0.63"}, {"nucleus": "²⁹Si", "count": 4, "place_Å": "-3.93 1.37 -4.09", "from_the_nearest_atom_with_the_most_spin_Å": 3.81, "neighbours": "4 Si at 2.35 to 2.37 Å", "spin_on_each_atom": {"HSE06": 0.015, "DD-PBE0": 0.014, "r²SCAN": 0.015, "PBEsol": 0.014, "PBEsol on the mesh": 0.015}, "spin_in_its_sphere_in_HSE06": {"s": 0.001, "p": 0.006}, "isotropic_a_MHz": {"HSE06": -8.43, "DD-PBE0": -7.55, "r²SCAN": -9.74, "PBEsol": -7.33, "PBEsol on the mesh": -10.5}, "axial_b_MHz": {"HSE06": -2.17, "DD-PBE0": -2.12, "r²SCAN": -2.17, "PBEsol": -2.04, "PBEsol on the mesh": -1.9}, "principal_values_in_HSE06_MHz": [-12.8, -6.36, -6.17], "axis_of_b_in_HSE06": "0.55 -0.58 0.61"}, {"nucleus": "²⁹Si", "count": 2, "place_Å": "1.48 1.32 1.32", "from_the_nearest_atom_with_the_most_spin_Å": 3.85, "neighbours": "3 Si at 2.37 Å and 1 Pd at 2.38 Å", "spin_on_each_atom": {"HSE06": 0.013, "DD-PBE0": 0.017, "r²SCAN": 0.015, "PBEsol": 0.02, "PBEsol on the mesh": 0.021}, "spin_in_its_sphere_in_HSE06": {"s": -0.001, "p": -0.002, "d": 0.004}, "isotropic_a_MHz": {"HSE06": 9.51, "DD-PBE0": 7.02, "r²SCAN": 6.82, "PBEsol": 4.44, "PBEsol on the mesh": 2.6}, "axial_b_MHz": {"HSE06": -0.41, "DD-PBE0": -0.39, "r²SCAN": -0.27, "PBEsol": -0.47, "PBEsol on the mesh": -0.27}, "principal_values_in_HSE06_MHz": [10.2, 9.67, 8.69], "axis_of_b_in_HSE06": "0.00 0.71 -0.71"}, {"nucleus": "²⁹Si", "count": 2, "place_Å": "0.15 -5.47 5.46", "from_the_nearest_atom_with_the_most_spin_Å": 5.83, "neighbours": "4 Si at 2.35 to 2.36 Å", "spin_on_each_atom": {"HSE06": 0.014, "DD-PBE0": 0.015, "r²SCAN": 0.015, "PBEsol": 0.016, "PBEsol on the mesh": 0.015}, "spin_in_its_sphere_in_HSE06": {"s": 0.001, "p": 0.006, "d": 0.001}, "isotropic_a_MHz": {"HSE06": -5.81, "DD-PBE0": -5.47, "r²SCAN": -7.91, "PBEsol": -5.73, "PBEsol on the mesh": -9.73}, "axial_b_MHz": {"HSE06": -2.02, "DD-PBE0": -2.12, "r²SCAN": -2.17, "PBEsol": -2.21, "PBEsol on the mesh": -1.67}, "principal_values_in_HSE06_MHz": [-9.85, -3.89, -3.69], "axis_of_b_in_HSE06": "0.32 -0.67 0.67"}], "agreement_between_methods": {"about": "Each is against HSE06. The overlap is 1 − Σ|s − s′|/Σ(|s| + |s′|) over all atoms, and is 1 where their spins are the same. The counts and the mean are over the shells above that have a principal value of 5 MHz or more in HSE06, and the mean is of the changes' sizes, in the principal value whose axis lies nearest to that of HSE06's largest.", "DD-PBE0": {"overlap_of_the_atoms'_spins": 0.95, "shells_with_the_same_sign_of_a": "8 of 8", "same_strongest_shell": true, "mean_change_in_the_largest_principal_value_percent": 9}, "r²SCAN": {"overlap_of_the_atoms'_spins": 0.95, "shells_with_the_same_sign_of_a": "8 of 8", "same_strongest_shell": true, "mean_change_in_the_largest_principal_value_percent": 18}, "PBEsol": {"overlap_of_the_atoms'_spins": 0.88, "shells_with_the_same_sign_of_a": "8 of 8", "same_strongest_shell": true, "mean_change_in_the_largest_principal_value_percent": 16}}, "host_crystal": {"space_group": "Fd-3m", "primitive_cell_Å": ["0.0000 2.7221 -2.7221", "-2.7221 -2.7221 0.0000", "0.0000 2.7221 2.7221"], "supercell_matrix": [[-3, -6, -3], [-3, 0, 3], [-3, 0, -3]], "nearest_image_Å": 16.3}, "run_times": ["a rough start in PBEsol or PBEsol+U, an HSE06 relaxation, and the couplings in HSE06 and then in the three other methods, and in PBEsol on a mesh, in VASP (216 atoms): 10,222 s on 32 vCPUs (AMD EPYC)."]}